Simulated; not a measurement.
{"formula": "Na7PaO6", "space_group": "R3", "property": "refractive index and optical absorption", "method": {"name": "r²SCAN by independent particles, moved to HSE06's gap, without excitons, local fields, phonons or spin–orbit coupling", "program": "dft", "known_error": "In our tests on 54 crystals with direct gaps over 1.2 eV, it missed the refractive index measured below the gap by 3% on average, while Abbe numbers were about a quarter too high, and absorption near the edge was often only half the measured."}, "notes": ["If p, d or f levels of Pa form a band edge, spin–orbit coupling mixes them, which can brighten a weak or forbidden transition, though not one that parity forbids. r²SCAN misplaces the f levels of Pa, so the transitions from or to them are unreliable.", "The onsets share the error of HSE06's gap. In our three tests on gaps that end in an empty f level, HSE06 without spin–orbit coupling lay 0 to 1.1 eV above the measured optical gap.", "The remaining notes are on the crystal's structure and ground state.", "Few compounds of Pa have been made, so a missing competing phase is likelier than usual.", "Where empty 5f levels set the gap, that in r²SCAN can be far narrower than a hybrid functional's, and we haven't tested it against measurement.", "With spin–orbit coupling a gap in r²SCAN is usually too narrow, so it needn't be nearer the real one than the gap without."], "caution": "Some of these results are doubtful; see the notes after them.", "values": {"refractive_index_at_long_wavelengths": 1.7, "electronic_permittivity": 2.89, "refractive_index_at_589_nm": 1.73, "refractive_index_at_589_nm_by_polarisation": {"across c": 1.74, "along c": 1.73}, "birefringence_at_long_wavelengths": 0.01, "birefringence_at_589_nm": 0.011, "abbe_number": 30, "onset_of_direct_absorption_at_1_per_μm_eV": 4.96, "onset_above_band_gap_eV": 0.58, "onset_of_direct_absorption_at_10_per_μm_eV": 5.6, "direct_absorption_at_589_nm_per_μm": 0, "efficiency_of_an_ideal_solar_cell_0.5_μm_thick_by_direct_absorption_percent": 0.0}, "structure": {"cell": {"a": 6.553, "c": 16.127}, "sites": [["Na", "3a", 0, 0, 0], ["Na", "9b", 0.0084, 0.3999, 0.4569], ["Na", "9b", 0.0209, 0.7451, 0.5707], ["Pa", "3a", 0, 0, 0.3471], ["O", "9b", 0.0644, 0.6721, 0.0925], ["O", "9b", 0.0704, 0.3643, 0.9365]], "relaxed_in": "r²SCAN", "starting_structure": "a calculated one from the Alexandria database"}, "ground_state": {"method": "r²SCAN", "program": "dft", "energy_above_hull_meV_per_atom": 62, "magnetic_order": "none"}, "notes_on_the_results": {"notes": ["Every transition is moved up by 0.99 eV, which makes the least direct gap 4.65 eV, as in HSE06. The band gap in HSE06 is 4.38 eV, and without phonons nothing is absorbed between the two.", "The transition across r²SCAN's least direct gap, at Γ, is weak: its Kane energy 2|p|²/m is 0.19 eV, as a mean over polarisations (0.20 across c and 0.19 along c). That is summed over the 3 transitions within about 0.03 eV of the lowest. The first transition at that point whose mean Kane energy is 1 eV or more lies 0.60 eV higher.", "Direct absorption that is under 1 per μm, but can still matter in a thick piece, begins at the least direct gap of 4.65 eV.", "The polarisations' onsets lie close together: their spread, from where one reaches 1 per μm to where all do, is 0.04 eV.", "Up to 12 eV, the mean ε₂, smoothed by 0.1 eV, has peaks of 3.8 at 6.0 eV, 2.9 at 6.9 eV, 3.7 at 7.7 eV and 4.2 at 9.8 eV.", "Spin–orbit coupling, which is left out, narrows the least direct gap by 0.26 eV, and may move the onsets by as much."]}, "run_times": {"this_property": ["HSE06 single point with band energies (14 atoms, 3×3×3 k-mesh, bands at 4 k-points): 38 s on 16 vCPUs (Intel Xeon).", "r²SCAN single point with independent-particle optics (14 atoms, 98 k-points, 111 bands, k·p interpolation between the k-points): 70 s on 4 vCPUs (Intel Xeon).", "r²SCAN single point with independent-particle optics (14 atoms, 98 k-points, 1 k-point for the optics, 37 empty bands): 31 s on 4 vCPUs (Intel Xeon).", "Together these used 17 vCPU-minutes."]}}